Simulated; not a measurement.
{"formula": "CaMgZnF6", "space_group": "P-31c", "property": "band gap under pressure", "method": {"name": "r²SCAN, from cells of slightly less and more volume with the shape and atoms relaxed, at 0 K", "program": "dft", "known_error": "In our tests of r²SCAN on nine mostly stiff crystals without moments, the gap's dE/d ln V was on average 1.0 eV from the measured one and its dE/dP 7 meV per GPa, though a soft crystal's error per GPa can be many times that."}, "notes": ["The remaining notes are on the crystal's structure and ground state.", "The gap of a halide in r²SCAN is typically 25 to 35% too narrow, by our tests."], "values": {"gap_slope_with_pressure_meV_per_GPa": 35.3, "gap_slope_with_log_volume_eV": -2.86, "least_direct_gap_slope_with_log_volume_eV": -2.86, "hydrostatic_bulk_modulus_GPa": 81.2}, "structure": {"cell": {"a": 5.21, "c": 9.728}, "sites": [["Ca", "2b", 0, 0, 0], ["Mg", "2c", "1/3", "2/3", 0.25], ["Zn", "2d", "2/3", "1/3", 0.25], ["F", "12i", 0.0066, 0.3568, 0.1385]], "relaxed_in": "r²SCAN", "starting_structure": "a calculated one from the Alexandria database"}, "ground_state": {"method": "r²SCAN", "program": "dft", "energy_above_hull_meV_per_atom": 21, "band_gap_eV": 6.35, "magnetic_order": "none"}, "notes_on_the_results": {"notes": ["With 2% less and more volume (steps of 0.02 in ln V), and the shape and atoms relaxed, the pressure changes by +1.69 and −1.56 GPa, which is a bulk modulus of 81.2 GPa. Each 1% of volume changes a by 0.22% and c by 0.56%.", "The r²SCAN gap changes by +57 meV when squeezed and by −57 meV when stretched, so dE/d ln V is −2.86 eV and dE/dP is 35.3 meV per GPa.", "The least direct gap changes by +57 meV when squeezed and by −57 meV when stretched, so its dE/d ln V is −2.86 eV and its dE/dP is 35.2 meV per GPa."]}, "run_times": {"this_property": ["r²SCAN relaxation in a fixed cell, 5 runs (18 atoms, 196 k-points): from 8 s (1 step) to 13 s (4 steps) on 16 vCPUs (AMD EPYC), summing to 53 s.", "r²SCAN single point with band energies, 3 runs (18 atoms, 48 k-points, bands at 30 k-points): 14 to 15 s each on 4 vCPUs (AMD EPYC), summing to 44 s.", "Together these used 17 vCPU-minutes."]}}